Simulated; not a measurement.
{"subject": "Diffusion of one Cr adatom on bare Ge(100), with buckled dimers (p(2×2))", "series": ["Adatoms on bare Ge(100), with buckled dimers (p(2×2)), in which the adatom changes", "Cr adatoms on bare faces of compounds and semiconductors, in which the substrate changes"], "substrate": "The cell has Ge₅₆H₁₆ and one adatom, in 11.31 × 11.31 Å at 90°, and is 25.2 Å high. The slab was cut from the bulk crystal, with 7 atomic layers and an H-capped back. The lowest 2 layers and their H are held. Its lattice constants are r²SCAN+rVV10's. The p(2×2) buckling stands in for the real face's closely related c(4×2). The clean slab was relaxed in each semilocal method, also from one random shake, after which it distorted by up to 0.13 Å in PBEsol (which lowers the cell by 0.02 eV). Each method keeps its own lowest structure, and the others' began from r²SCAN+rVV10's.", "method": {"r²SCAN+rVV10": "Plane-wave PAW in the DFT code, with a cutoff of 510 eV (the middle of a smooth one), 2 × 2 k-points shifted off Γ, Gaussian smearing of 0.01 eV extrapolated to zero, and a dipole correction. Spin is collinear, with a free moment. Each site and saddle is converged to 0.03 eV/Å on DFT's own forces, and each saddle's DFT curvature along its path is negative or nearly zero, unless a doubt says otherwise. Forces had an SCF tolerance of 1e-6 eV an atom, which is looser than the default. Each energy had the default, and the program's search for lower electronic states.", "rev-vdW-DF2": "Converged in the same way in the same cell, with a cutoff of 510 eV. r²SCAN+rVV10's points didn't give its barriers, so it had a search of its own, from those paths.", "PBEsol": "Converged in the same way in the same cell, with a cutoff of 510 eV. Its points began at r²SCAN+rVV10's, and it had no search of its own for other sites or paths.", "HSE06+D3(BJ)": "Single points on r²SCAN+rVV10's structures, at 510 eV, with the search for lower electronic states. D3 has its published weights, under which its coefficients can jump along a path, so the barriers are HSE06's without it. Only each route's highest saddle was repeated.", "search": "The learned potential PET-OMat-S v1.0.0, corrected to this case's 560 r²SCAN+rVV10 points, proposed the structures. From 19 unlike places it found 37 sites and traced 125 paths between sites. Exchange with the surface's atoms isn't covered. Every energy here is DFT's, but which sites a saddle joins, and the stability of each point in other directions, rest on that corrected potential. One more round let routes stop at minima beneath the surface that lie above the lowest site, and gave no clearly lower route on the corrected potential.", "left_out": "The energies have no zero-point or thermal part, and no spin–orbit coupling. The cell is neutral, and the surface has no defects but those named."}, "known_errors": ["Against 87 measured barriers on flat faces, mostly of metals, r²SCAN+rVV10's median error is 26% (0.08 eV), more often too high than too low, which misses our mark of 20%. Between cases that share an adatom or a substrate and differ by over 0.1 eV, it has the right order in 169 of 186 pairs, with a mean error of 47% of the mean difference. The measurements have errors too, and those of different laboratories sometimes differ severalfold. Only 9 of them aren't on metals (Ge(001), Si(001), TiO2(110), graphene), and there the median error is 31% (0.09 eV), or 26% in PBEsol.", "Against 26 measured adsorption energies of metal atoms, nearly all on metals, r²SCAN+rVV10's median error is 26% (0.53 eV; always guessing the measured median gives 15%), and it binds too strongly in 21. That misses our mark of 10%.", "A harder search from other starts, begun on another potential, was made for 19 random cases of this sort (4 slower ones, on the less symmetric faces above all, had not ended, and may do worse). It changed 1 of 18 barriers by over 0.03 eV (+0.12 eV), and 3 more had a value in only one of the searches. Rearranged structures are only met by chance, and it met one over 0.1 eV below the usual search's lowest in 4 of those cases. In one its lowest site was 0.1 eV (3%) lower.", "Thicker or wider slabs of this sort weren't tried with an adatom."], "meanings": "An adsorption energy is from the clean slab and the free atom, and is negative where the atom binds. A barrier for hopping is the highest saddle on the lowest route that was found from the adatom's lowest site to a copy of it, less that site's energy. A structure counts as rearranged, and not as a site, if an atom of the slab has left its place, or if the adatom lies over 2 Å below where it would touch the slab from above (by covalent radii).", "doubts": ["Some of these results are doubtful; see the notes after them."], "energies_eV": {"adsorption energy": {"r²SCAN+rVV10": -2.608, "rev-vdW-DF2": -2.719, "HSE06+D3(BJ)": -2.508}, "adsorption energy in the rearranged structure": {"r²SCAN+rVV10": -3.243}}, "not_found": ["The barrier for hopping in the easiest direction isn't given in r²SCAN+rVV10, PBEsol and HSE06, as r²SCAN+rVV10's lowest route runs below the site from which it starts, by 0.21 eV on the corrected potential, so the atom may be trapped on the way. That route's top lies 0.57, 0.65 and 0.56 eV above the site.", "rev-vdW-DF2 has no barrier for hopping in any other direction, as its search was stopped before it had converged both the site and the saddle.", "The barrier for hopping in any other direction isn't given in r²SCAN+rVV10, PBEsol and HSE06, as r²SCAN+rVV10's lowest route runs below the site from which it starts, by 0.21 eV on the corrected potential, so the atom may be trapped on the way. That route's top lies 0.54, 0.62 and 0.43 eV above the site.", "The adsorption energy isn't given in PBEsol, as a site from another search is lower."], "agreement_between_methods": ["The adsorption energy spans 0.211 eV among these 3 methods, or 8% of their mean size.", "They agree on the sign of each energy that more than one of them gives."], "sites_and_saddles_in_r²SCAN+rVV10": {"lowest site": {"nearest_neighbours_A": "1 Ge at 2.58, 2 Ge at 2.88, 2 Ge at 2.89, 1 Ge at 2.90, 1 Ge at 3.04, 1 Ge at 3.05", "height_over_the_clean_slab's_outermost_atom_A": -0.96, "most_displaced_atom_of_the_slab": "Ge, by 0.58 Å", "adatom's_Bader_charge_e": 0.76, "adatom's_Hirshfeld_moment_muB": 4.15, "cell's_moment_muB": 4.0, "highest_filled_and_lowest_empty_level_at_the_sampled_k_points_from_the_vacuum_eV": {"r²SCAN+rVV10": [-4.84, -4.52], "HSE06+D3(BJ)": [-5.03, -4.28]}, "atoms_around_the_adatom_A": "Cr 0.00 0.00 0.00; Ge 1.78 -1.77 0.63; Ge -1.92 1.93 0.94; Ge -1.56 -1.32 -2.04; Ge 1.32 1.57 -2.04; Ge -0.13 -2.82 -0.65; Ge 2.82 0.14 -0.65; Ge -2.95 0.26 -0.70; Ge -0.25 2.96 -0.70; Ge -0.11 0.11 -3.47"}, "saddle of the hop in another direction, whose barrier isn't given": {"energy_over_the_lowest_site_eV": 0.537, "nearest_neighbours_A": "1 Ge at 2.50, 1 Ge at 2.51, 1 Ge at 2.80", "height_over_the_clean_slab's_outermost_atom_A": 0.26, "most_displaced_atom_of_the_slab": "Ge, by 0.53 Å", "adatom's_Bader_charge_e": 0.71, "adatom's_Hirshfeld_moment_muB": 4.23, "cell's_moment_muB": 4.0, "highest_filled_and_lowest_empty_level_at_the_sampled_k_points_from_the_vacuum_eV": {"r²SCAN+rVV10": [-4.6, -4.33], "HSE06+D3(BJ)": [-4.75, -4.08]}, "adatom's_rough_share_of_the_motion_along_the_path": 0.88, "atoms_around_the_adatom_A": "Cr 0.00 0.00 0.00; Ge 0.54 -1.18 -2.14; Ge 2.43 -0.09 -0.63; Ge -0.49 -2.73 -0.40; Ge -0.89 0.45 -3.29; Ge -2.24 1.97 -1.84; Ge -1.27 3.69 -0.25"}, "other site 1": {"energy_over_the_lowest_site_eV": 0.36, "nearest_neighbours_A": "1 Ge at 2.59, 2 Ge at 2.76, 1 Ge at 2.83, 1 Ge at 2.84, 2 Ge at 3.09", "height_over_the_clean_slab's_outermost_atom_A": -1.2, "most_displaced_atom_of_the_slab": "Ge, by 0.96 Å, with its neighbours 1 Ge at 2.44, 1 Ge at 2.45, 1 Ge at 2.50 Å", "adatom's_Bader_charge_e": 0.73, "adatom's_Hirshfeld_moment_muB": 4.14, "cell's_moment_muB": 4.0, "highest_filled_and_lowest_empty_level_at_the_sampled_k_points_from_the_vacuum_eV": {"r²SCAN+rVV10": [-4.83, -4.44]}, "atoms_around_the_adatom_A": "Cr 0.00 0.00 0.00; Ge 1.72 -1.72 0.86; Ge -1.60 -1.31 -1.83; Ge 1.31 1.60 -1.83; Ge 2.80 0.18 -0.40; Ge -0.18 -2.80 -0.40; Ge -0.17 3.06 -0.44; Ge -3.06 0.17 -0.44; Ge -0.16 0.16 -3.25; Ge -2.37 2.37 0.37"}, "rearranged structure": {"energy_over_the_lowest_site_eV": -0.635, "place": "beneath the surface", "nearest_neighbours_A": "1 Ge at 2.45, 2 Ge at 2.54, 1 Ge at 2.69, 3 Ge at 2.70, 1 Ge at 2.80, 1 Ge at 2.88", "height_over_the_clean_slab's_outermost_atom_A": -2.12, "most_displaced_atom_of_the_slab": "Ge, by 1.09 Å, with its neighbours 1 Ge at 2.53, 1 Ge at 2.57, 1 Cr at 2.70, 1 Ge at 2.75 Å", "adatom's_Bader_charge_e": 0.75, "adatom's_Hirshfeld_moment_muB": 3.21, "cell's_moment_muB": 4.0, "highest_filled_and_lowest_empty_level_at_the_sampled_k_points_from_the_vacuum_eV": {"r²SCAN+rVV10": [-4.81, -4.34]}, "atoms_around_the_adatom_A": "Cr 0.00 0.00 0.00; Ge 0.07 0.08 -2.45; Ge -1.76 -1.76 -0.52; Ge 1.56 1.63 -1.17; Ge -2.57 0.34 0.72; Ge 1.14 -0.74 2.33; Ge -0.79 1.21 2.27; Ge 0.32 -2.57 0.77; Ge 2.75 0.09 0.51; Ge 0.18 2.82 0.54"}}, "in_the_other_searches": {"rev-vdW-DF2": {"lowest site": {"nearest_neighbours_A": "2 Ge at 2.39, 2 Ge at 2.41, 2 Ge at 2.59, 1 Ge at 2.66", "size_of_the_adatom's_moment_muB": 2.22}, "saddle of the easiest hop": {"nearest_neighbours_A": "1 Ge at 2.41, 1 Ge at 2.47, 1 Ge at 2.71", "size_of_the_adatom's_moment_muB": 4.05}}}, "clean_surface": {"band_edges_on_a_Γ_centred_2x2_mesh_from_the_vacuum_eV": {"r²SCAN+rVV10": [-4.95, -4.65], "HSE06+D3(BJ)": [-5.05, -4.41]}, "the_same_at_the_k_points_of_the_adatom's_runs,_which_can_miss_the_edges": {"r²SCAN+rVV10": [-5.0, -4.58], "HSE06+D3(BJ)": [-5.1, -4.34]}}, "free_atom": {"moment_muB": {"r²SCAN+rVV10": 6.0, "rev-vdW-DF2": 6.0, "PBEsol": 6.0, "HSE06+D3(BJ)": 6.0}}, "notes_on_the_results": {"doubts": ["The search in r²SCAN+rVV10 and rev-vdW-DF2 ended with a site or path that DFT hadn't converged and that might change a barrier.", "The search met a structure in which the atom has gone beneath the surface, or displaced or reacted with its atoms, and which is 0.64 eV lower in r²SCAN+rVV10 and 0.77 eV lower in rev-vdW-DF2. So any barriers are those of a metastable adatom, and the barrier to that structure, which wasn't calculated, may be lower.", "In r²SCAN+rVV10 and rev-vdW-DF2 a path between sites that is lower than the hop leads down into a rearranged structure, on the corrected potential. It wasn't counted as a hop, so the atom may well sink or react before it hops, and no rates are given.", "At the lowest site the atom lies within the top layers, with six or more of their atoms around it, so it is no ordinary adatom.", "At the saddle of the hop in the easiest direction an atom far from the adatom has moved by 0.9 Å, so its energy probably depends on the cell's size.", "At the rearranged structure an atom far from the adatom has moved by 0.9 Å, so its energy probably depends on the cell's size.", "In rev-vdW-DF2 the spin differs between a site and its saddle. The barrier assumes that it changes freely, and a crossing of the two states elsewhere on the path could lie higher.", "The methods give the adatom unlike spins at its lowest site, with 4.1 μB in r²SCAN+rVV10, 2.2 μB in rev-vdW-DF2, 3.8 μB in PBEsol and 4.2 μB in HSE06+D3(BJ)."]}, "run_times": ["r²SCAN+rVV10 relaxation of a clean slab (72 atoms): 146 s on 16 vCPUs (AMD EPYC).", "search for sites and paths on the learned potential PET-OMat-S v1.0.0 (73 atoms): 1,429 s on 8 vCPUs (AMD EPYC).", "r²SCAN+rVV10 single points that steer the search in the DFT code, 107 runs (73 atoms): 13 to 39 s each on one H100.", "search for sites and paths on the learned potential PET-OMat-S v1.0.0, corrected to the DFT points so far, 24 runs (73 atoms): 1,230 to 9,805 s each on 16 vCPUs (AMD EPYC, Intel Xeon).", "r²SCAN+rVV10 points that settle a minimum, and its search for lower states, in the DFT code, 10 runs (73 atoms): 31 to 138 s each on one H100.", "r²SCAN+rVV10 points that settle a saddle, and its search for lower states, in the DFT code, 37 runs (73 atoms): 39 to 194 s each on one H100.", "r²SCAN+rVV10 single point of a clean slab, with the search for lower states, in the DFT code (72 atoms): 133 s on 16 vCPUs (AMD EPYC).", "r²SCAN+rVV10 states of a free atom in the DFT code (1 atoms): 31 s on 8 vCPUs (AMD EPYC).", "r²SCAN+rVV10 single point of a clean slab, for its band edges, in the DFT code (72 atoms): 8 s on one H100.", "r²SCAN+rVV10 single points for the adatom's vibrations in the DFT code, 3 runs (73 atoms): 26 to 29 s each on one H100.", "rev-vdW-DF2 relaxation of a clean slab, 2 runs (72 atoms): 37 to 147 s each on 16 vCPUs (AMD EPYC).", "rev-vdW-DF2 single point of a clean slab, with the search for lower states, in the DFT code (72 atoms): 95 s on 16 vCPUs (AMD EPYC).", "rev-vdW-DF2 states of a free atom in the DFT code (1 atoms): 26 s on 8 vCPUs (AMD EPYC).", "rev-vdW-DF2 points that settle a saddle, and its search for lower states, in the DFT code, 16 runs (73 atoms): 34 to 128 s each on one H100.", "rev-vdW-DF2 points that settle a minimum, and its search for lower states, in the DFT code, 7 runs (73 atoms): 40 to 61 s each on one H100.", "rev-vdW-DF2 single points that steer the search in the DFT code, 53 runs (73 atoms): 16 to 30 s each on one H100.", "PBEsol relaxation of a clean slab, 2 runs (72 atoms): 24 to 127 s each on 16 vCPUs (AMD EPYC).", "PBEsol single point of a clean slab, with the search for lower states, in the DFT code (72 atoms): 81 s on 16 vCPUs (AMD EPYC).", "PBEsol states of a free atom in the DFT code (1 atoms): 13 s on 8 vCPUs (AMD EPYC).", "PBEsol points that settle a saddle, and its search for lower states, in the DFT code, 3 runs (73 atoms): 47 to 95 s each on one H100.", "PBEsol points that settle a minimum, and its search for lower states, in the DFT code, 3 runs (73 atoms): 39 to 42 s each on one H100.", "HSE06+D3(BJ) single point of a clean slab, with the search for lower states, in the DFT code (72 atoms): 41 s on one H200.", "HSE06+D3(BJ) states of a free atom in the DFT code (1 atoms): 27 s on 8 vCPUs (AMD EPYC).", "HSE06+D3(BJ) single point of a clean slab, for its band edges, in the DFT code (72 atoms): 12 s on one H200.", "HSE06+D3(BJ) single points, with the search for lower states, in the DFT code (73 atoms): 119 s on one H100."]}